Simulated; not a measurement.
{"property": "migration barrier of a dopant or an impurity", "host": "Sc2O3", "host_structure": "bixbyite", "guest": "Sb", "defect": "interstitial Sb", "charge": 1, "unpaired_electrons": 0, "choice_of_charge": "A rough first look in r²SCAN tried the charges +5, +3, +1 and −1. This one was taken as the lowest of those over part of the gap. It needn't be the stable one at a given Fermi level.", "definition": "The highest point of the lowest path that was found on which the guest can travel without end in at least one direction, counted from the defect's lowest form (a form is a relaxed local minimum), at a fixed charge and spin. As for diffusion in equilibrium, the path needn't pass through that form, though a guest that starts there has to get out of it first. The guest may take a host atom's site while that atom stays beside it (within 3.3 Å for the lowest form, unless the path has a lower one, and about 4.7 Å on the way, or 0.3 Å more in the larger cell). It leaves out the energy to form the defect, and any trapping at others.", "method": "Plane-wave PAW DFT in our DFT code, on the host's r²SCAN lattice, with the supercell fixed and all atoms free. Forms were relaxed from many starts and joined by climbing-image elastic bands, in r²SCAN at 420 eV, in 80 sites with one mean-value k-point. The search then went on from its low forms and hops in 320 sites with the Γ point. In all it took 166 relaxations and 126 bands in r²SCAN. r²SCAN's barrier is from single points on the deciding structures, at 520 eV with one mean-value k-point. HSE06's adds to each of those the change from r²SCAN to HSE06 in the 80-site cell, where both relaxed the forms and the bands. HSE06 had no search of its own. The barrier has no spin polarisation. Single points at 420 eV, with the searches' k-points, then tested the lowest form and the highest saddle against r²SCAN's triplet and, if that lay under 2.5 eV above, against a start with opposite spins. Warnings about magnetism can come from those. A charged cell has a uniform background, and no correction, which would nearly cancel in a barrier. There is no zero-point, thermal, spin–orbit or added dispersion term.", "known_errors": "Against measured barriers of interstitials, r²SCAN missed 13 in covalent semiconductors, mostly silicon, by 0.11 eV on average (at worst 0.75 too low); 5 of H, Li and He in TiO₂, SnO₂ and In₂O₃ by 0.42 eV on average (at worst 1.15 too low); and 10 loosely measured ones, most in nitrides, by 0.43 eV on average (at worst 1.15 too low). HSE06 did about as well. None was of a halogen or in HfO₂, ZrO₂ or Al₂O₃, and a measured barrier can include trapping or be along a harder direction. The search can miss a lower form or path. A second one, with other random starts and twice the effort, moved 3 of 97 barriers by over 0.1 eV. VASP, on the same structures, came within 0.02 eV of 18 r²SCAN barriers of closed-shell defects in hosts with a gap, on average, and 0.11 at worst.", "migration_barrier_eV": {"r2SCAN": 2.54, "HSE06": 2.5}, "r2SCAN_barrier_is_for_travel": "in all three dimensions", "directions": {"about": "These are r²SCAN's as relaxed, and those by extent count from form A. Directions and planes are in the conventional cell, and stand for their equivalents, which together may span more dimensions than one path does. All but the lowest had a lighter search, and so are upper bounds.", "r2SCAN_barriers_by_extent_of_travel_eV": {"in all three dimensions": 2.55}}, "path": {"about": "Structures and energies here are r²SCAN's as relaxed, before the final single points, and energies count from form A. A letter stands for all of a form's copies by symmetry, and a hop may be taken either way. Up to five of the lowest forms are listed, with those on the path. Other atoms than those named may lie well off their sites.", "forms": {"A": {"r2SCAN_energy_eV": 0.0, "is": "Sb between the sites, with a displaced Sc atom 2.7 Å from it. Nearest to the guest are 3 O at 2.17 Å and 1 Sc at 2.69 Å."}, "B": {"r2SCAN_energy_eV": 1.14, "is": "Sb between the sites, with a displaced Sc atom 2.6 Å from it. Nearest to the guest are 2 O at 2.00 Å and 1 O at 2.38 Å."}, "C": {"r2SCAN_energy_eV": 1.24, "is": "Sb between the sites, with a displaced Sc atom 2.6 Å from it. Nearest to the guest are 3 O at 2.07 to 2.27 Å."}, "D": {"r2SCAN_energy_eV": 1.49, "is": "Sb between the sites, with a displaced Sc atom 2.5 Å from it. Nearest to the guest are 3 O at 2.07 to 2.18 Å and 1 Sc at 2.55 Å."}, "E": {"r2SCAN_energy_eV": 1.88, "is": "Sb 0.8 Å from a site of Sc, with a displaced Sc atom 2.7 Å from it. Nearest to the guest are 2 O at 2.05 Å and 1 O at 2.42 Å."}, "F": {"r2SCAN_energy_eV": 1.91, "is": "Sb between the sites. Nearest to the guest are 2 O at 1.98 to 2.12 Å."}}, "hops": [{"hop": 1, "between": ["A", "F"], "largest_moves": "Sb by 1.7 Å and Sc by 1.3 Å", "r2SCAN_energies_along_it_eV": [0.0, 0.53, 1.56, 2.03, 2.08, 1.91]}, {"hop": 2, "between": ["F", "B"], "largest_moves": "Sc by 1.2 Å and Sb by 1.0 Å", "r2SCAN_energies_along_it_eV": [1.91, 2.04, 2.27, 1.86, 1.49, 1.14]}, {"hop": 3, "between": ["B", "B"], "largest_moves": "Sb by 1.4 Å", "r2SCAN_energies_along_it_eV": [1.14, 1.55, 2.55, 1.56, 1.14], "is_the_highest": true}], "a_sequence_of_hops_that_repeats": [1, 2, 3, 2, 1], "at_the_highest_saddle": "Nearest to the guest are 2 O at 1.98 Å."}, "r2SCAN_as_relaxed_by_sites_in_the_supercell_eV": {"80": 2.73, "320": 2.55, "80, for the larger cell's form and saddle": 2.74}, "structures": {"about": "The cells are the host's r²SCAN ones. The atoms are those within 4.5 Å of the guest, in Å from it, as r²SCAN relaxed them. The saddle needn't lie beside the lowest form.", "space_group": "Ia-3 (206)", "conventional_cell_ang": [[9.835, 0.0, 0.0], [0.0, 9.835, 0.0], [0.0, 0.0, 9.835]], "supercell_ang": [[-9.835, 9.835, 9.835], [9.835, -9.835, 9.835], [9.835, 9.835, -9.835]], "lowest_form": ["Sb 0.00 0.00 0.00", "O 0.75 0.96 1.79", "O 0.96 -1.79 -0.75", "O -1.79 0.75 -0.96", "Sc -1.55 -1.55 1.55", "Sc -0.60 2.23 -1.86", "Sc 1.86 -0.60 -2.23", "Sc 2.23 1.86 0.60", "O 0.35 -2.03 2.16", "O -2.16 0.35 2.03", "O -2.03 -2.16 -0.35", "O 2.99 0.28 -0.68", "O 0.68 2.99 -0.28", "O 0.28 0.68 -2.99", "Sc -2.80 1.85 0.63", "Sc -0.63 -2.80 -1.85", "Sc 1.85 -0.63 2.80", "Sc -3.16 -0.69 -1.51", "Sc -0.69 1.51 3.16", "Sc 1.51 -3.16 0.69", "O -2.03 -1.60 -2.99", "O -1.60 2.99 2.03", "O 2.99 -2.03 1.60", "O -2.02 3.37 -0.64", "O 0.64 -2.02 -3.37", "O 3.37 0.64 2.02", "O -4.31 0.72 -0.28", "O 0.72 0.28 4.31", "O 0.28 -4.31 -0.72", "Sc -0.64 -0.64 -4.30", "Sc -0.64 4.30 0.65", "Sc 4.30 -0.65 0.64"], "highest_saddle": ["Sb 0.00 0.00 0.00", "O 0.93 -1.31 1.16", "O 0.93 1.31 -1.16", "Sc -2.69 0.00 0.00", "O -2.15 -1.27 1.46", "O -2.15 1.27 -1.46", "O -1.96 1.68 1.42", "O -1.96 -1.68 -1.42", "Sc 2.03 -2.55 -0.02", "Sc 2.03 2.55 0.02", "Sc 2.02 -0.31 2.55", "Sc 2.02 0.31 -2.55", "Sc -0.53 -2.54 2.18", "Sc -0.53 2.54 -2.18", "O 2.92 1.20 1.40", "O 2.92 -1.20 -1.40", "O 0.54 3.42 1.27", "O 0.55 -3.42 -1.27", "Sc -0.52 2.42 2.75", "Sc -0.52 -2.42 -2.75", "O 1.01 1.17 3.57", "O 1.01 -1.17 -3.57", "O 3.45 -1.50 1.29", "O 3.45 1.50 -1.29", "O 0.53 -1.53 3.68", "O 0.53 1.53 -3.68", "Sc -2.99 0.39 2.71", "Sc -2.99 -0.39 -2.71", "Sc -2.99 -2.76 -0.04", "Sc -2.99 2.76 0.04", "Sc 4.10 0.00 0.00", "O 0.98 -3.82 1.40", "O 0.98 3.83 -1.40", "O -1.69 -3.94 0.98", "O -1.69 3.94 -0.98", "O -4.28 1.01 0.87", "O -4.28 -1.01 -0.87"]}, "warnings_in_any_run_including_those_set_aside": {"cutoff_below_recommended": "The cutoff of 420 eV is below the recommended 500 eV.", "barrier_in_doubt": "The path is highest at an end point, so it has no barrier, to the accuracy of force_tolerance.", "changed_orbitals": "An atom's p, d or f electrons moved to other orbitals or atoms between two SCF runs.", "neb_end_point": "The last end point is at least 0.769 eV higher than another geometry on the same side of the energy maximum, so the barrier from this end point is underestimated.", "lost_moment": "An atom or the cell lost its initial magnetic moment."}, "run_times": ["a first look at one charge, with several r²SCAN relaxations side by side, in our DFT code (81 atoms): 206 s on 16 vCPUs (AMD EPYC).", "a stretch of the search, which is many r²SCAN relaxations and elastic bands, in our DFT code, 4 runs (81 to 321 atoms): 646 to 6,557 s each on 16 vCPUs (AMD EPYC).", "r²SCAN single point, in our DFT code, 2 runs (81 atoms): 21 to 77 s each on 16 vCPUs (AMD EPYC).", "r²SCAN single point, at the higher cutoff and on the finer mesh, in our DFT code, 2 runs (321 atoms): 179 to 183 s each on 16 vCPUs (AMD EPYC).", "relaxations in r²SCAN and then in HSE06, in our DFT code (81 atoms): 65 s on 16 vCPUs (AMD EPYC).", "elastic bands in r²SCAN and then in HSE06, with their ends' relaxations, in our DFT code (81 atoms): 435 s on 16 vCPUs (AMD EPYC).", "HSE06 single point, in our DFT code (81 atoms): 53 s on 16 vCPUs (AMD EPYC).", "r²SCAN single points that test a closed shell against spin-polarised states, in our DFT code (321 atoms): 894 s on 16 vCPUs (AMD EPYC).", "r²SCAN and HSE06 single points that test a closed shell against spin-polarised states, in our DFT code, 2 runs (81 atoms): 331 to 391 s each on 16 vCPUs (AMD EPYC)."]}